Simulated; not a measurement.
{"material": "amorphous As₃₂Ge₃₁Te₃₇", "nominal_atomic_percent": {"As": 32.0, "Ge": 31.0, "Te": 37.0}, "how_its_cells_were_made": "A learned potential (a NEP) cooled 6 melts of about 100 atoms (starting temperature 1200 K) at 0.7 K/ps, under 0.3 GPa, and another, PET-MAD, annealed them. VASP, in r²SCAN+rVV10 without spin, then relaxed each glass's atoms and volume at 0 K. The melts were cooled under a load, which was chosen to bring six trial glasses near their measured densities. So fast a quench leaves more disorder than a real glass has, and the composition may really crystallise or unmix.", "cell": "Number 3 of 6. One cell's values scatter about the glass's.", "atoms_in_the_cell": {"As": 32, "Ge": 31, "Te": 37}, "structure": {"method": "A learned potential's quench, last relaxed in r²SCAN+rVV10 by our DFT code.", "cubic_cell_side_angstrom": 14.358, "positions_angstrom": {"As": [[12.01, 6.75, 1.92], [1.3, 5.98, 1.87], [2.51, 3.82, 12.87], [7.2, 9.07, 6.15], [11.77, 9.54, 9.53], [12.48, 7.72, 11.03], [12.7, 2.13, 4.26], [13.51, 4.83, 1.4], [8.22, 5.07, 6.61], [3.58, 3.24, 4.25], [11.09, 1.59, 0.82], [12.66, 14.24, 14.26], [4.48, 12.35, 9.98], [10.96, 8.5, 12.88], [7.48, 10.18, 12.85], [9.51, 5.16, 14.33], [10.62, 12.92, 3.82], [8.24, 6.85, 11.36], [13.07, 0.52, 6.09], [8.79, 6.65, 3.43], [13.12, 5.01, 13.28], [7.69, 3.44, 14.34], [10.33, 4.96, 2.38], [12.12, 11.95, 0.79], [11.21, 3.77, 5.45], [7.02, 5.3, 4.47], [9.18, 9.14, 11.27], [14.02, 2.78, 8.43], [6.34, 4.83, 8.27], [4.21, 10.35, 5.39], [1.6, 3.07, 6.96], [6.88, 4.08, 12.04]], "Ge": [[6.22, 0.58, 3.61], [5.87, 1.96, 11.32], [10.82, 0.92, 3.18], [13.14, 11.07, 10.87], [0.11, 11.23, 3.79], [5.48, 14.16, 8.45], [1.38, 11.83, 12.87], [4.18, 13.22, 12.23], [11.88, 10.82, 6.27], [11.6, 14.24, 12.0], [2.35, 11.91, 4.78], [12.8, 12.7, 4.96], [1.41, 3.3, 10.24], [2.4, 3.92, 0.96], [0.99, 5.81, 12.62], [12.54, 7.44, 4.29], [2.29, 1.22, 3.62], [9.02, 1.4, 13.76], [8.44, 1.46, 6.7], [6.79, 7.02, 9.33], [4.73, 5.14, 12.8], [13.3, 5.14, 8.51], [5.76, 7.2, 5.34], [1.11, 0.91, 5.79], [12.92, 5.54, 6.01], [5.93, 9.17, 8.29], [7.49, 13.71, 13.33], [8.09, 6.85, 1.08], [9.34, 13.52, 5.92], [6.42, 7.98, 12.56], [11.8, 10.88, 12.94]], "Te": [[9.82, 12.33, 11.97], [2.2, 13.24, 7.03], [8.99, 7.55, 7.35], [0.91, 4.88, 5.09], [4.8, 3.62, 1.97], [1.07, 1.71, 1.39], [5.27, 2.01, 5.75], [4.09, 8.3, 3.71], [3.62, 13.41, 3.03], [8.36, 13.17, 1.47], [5.09, 0.91, 13.65], [14.08, 2.69, 12.49], [8.65, 9.4, 0.76], [9.85, 11.6, 7.7], [4.28, 5.82, 7.02], [1.14, 10.0, 10.95], [11.15, 5.7, 9.9], [1.09, 6.13, 9.91], [10.77, 9.35, 4.37], [3.37, 9.67, 7.77], [6.81, 11.15, 9.78], [13.06, 13.56, 9.96], [1.57, 7.73, 14.28], [13.53, 9.28, 7.61], [10.66, 2.6, 7.73], [0.34, 11.57, 1.15], [8.63, 2.15, 4.02], [0.48, 8.7, 4.46], [7.62, 0.59, 9.97], [4.41, 7.22, 11.06], [3.84, 11.18, 13.78], [10.46, 2.17, 11.68], [6.78, 12.86, 5.29], [5.51, 6.89, 0.46], [4.11, 2.03, 9.38], [7.15, 11.21, 3.01], [1.87, 14.07, 11.43]]}}, "density": {"method": "The volume that VASP's r²SCAN+rVV10 gave after the learned potential's quench.", "known_error": "It was about 4% under the measured density in 32 chalcogenide glasses and films.", "g_per_cm3": 5.26}, "thermal_conductivity": {"method": "Calculated by the harmonic theory of Allen and Feldman, in r²SCAN+rVV10 without spin, by our plane-wave PAW DFT code. That relaxed the cell's atoms again at its volume, to 0.003 eV/Å, and found its force constants by perturbation theory, at 300 eV and Γ. They were interpolated to 4×4×4 wavevectors. The long-ranged forces of the Born charges are left out in this cell, where the filled and empty levels at that k-point, which may be a defect's, lie within 0.5 eV, and the levels there are smeared by 0.05 eV. A mode's diffusivity sums its couplings to the others by the heat flux, and we gave that sum's delta function a Gaussian's standard deviation of 0.38 meV, which is four spacings of the lower half of the modes. The modes have Bose–Einstein statistics, and the structure is frozen at every temperature. Anharmonicity, the long free paths of sound waves, any electrons' heat and a film's interfaces are left out.", "known_error": "It usually reads low, and it failed its check on changes. For about 35 chalcogenide glasses and films at room temperature, it gave a median of about 0.75 of the measured value, and 0.6 to 1.15 for eight in ten. Most bulk selenides read about 0.7, as did Ge₂Sb₂Te₅, the best-measured film, while one laboratory's films and two Te-rich glasses mostly read high. It followed the changes among bulk Ge–Ga–Se glasses, but among like tellurides it did worse than assuming none. Other temperatures are unchecked, and many such glasses soften or crystallise below 600 K.", "at_300_k_w_per_m_k": 0.145, "along_x_y_and_z_at_300_k_w_per_m_k": [0.15, 0.141, 0.144], "by_temperature_w_per_m_k": {"100 K": 0.132, "150 K": 0.14, "200 K": 0.143, "250 K": 0.144, "300 K": 0.145, "400 K": 0.146, "500 K": 0.146, "600 K": 0.147}}, "run_times": ["r²SCAN+rVV10 relaxation, perturbation theory and Allen–Feldman sums in our DFT code (100 atoms): 1,075 s on 16 vCPUs (AMD EPYC)."]}